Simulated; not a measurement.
{"formula": "Y3Mn2Ga9", "space_group": "Immm", "property": "magnetic ground state among collinear orders", "method": {"name": "r²SCAN", "program": "dft", "known_error": "On metals of V to Ni other than oxides and halides in our tests, it told rightly whether a magnet has a net moment or is an antiferromagnet in 82 of 96, made strong magnets' net moments 14% too large on average, and gave moments to 13 of 22 that have no magnetic order. Its competing phases and elements may have used any of our builds. Put on one zero, their energies agreed within 0.13 meV per atom in nine of ten, but about one magnetic run in fifty ended in another state."}, "notes": ["The moments are spins alone, and a site's is that within a sphere whose radius is about 0.4 of its atom's shortest bond.", "A label such as Y1 counts that element's sites, in the structure's order.", "Plain r²SCAN's moments in the antiferromagnetic metals that we tested were about right where the measured ones are large, but 1 to 2 μB too high where those are about 2 μB or less. Plain r²SCAN also gives moments, small or large, to many metals that have no magnetic order."], "caution": "Some of these results are doubtful; see the notes after them.", "structure": {"cell": {"a": 4.189, "b": 9.411, "c": 12.812}, "sites": [["Y", "2a", 0, 0, 0], ["Y", "4i", 0, 0, 0.2985], ["Mn", "4h", 0, 0.1812, 0.5], ["Ga", "2d", 0.5, 0, 0.5], ["Ga", "8l", 0, 0.2835, 0.1354], ["Ga", "8l", 0, 0.3639, 0.3456]], "relaxed_in": "r²SCAN", "starting_structure": "a calculated one from the Alexandria database"}, "values": {"magnetic_order": "antiferromagnetic", "kind_of_order_is_decided_in_this_method": true, "net_moment_μB_per_formula_unit": 0.0, "site_moments_μB": {"Y1": [0.11, -0.11], "Y2": [0.04, -0.04], "Mn": [3.49, -3.49], "Ga1": [0.07, -0.07]}, "list_of_orders": [{"order": "the ground state's order (spins opposed in none of the Mn–Mn pairs at 3.36 Å, none at 4.20 Å, none at 6.04 Å and all at 6.85 Å)", "energy_meV_per_magnetic_atom": -34}, {"order": "parallel spins", "energy_meV_per_magnetic_atom": 0}, {"order": "spins opposed in none of the Mn–Mn pairs at 3.36 Å, none at 4.20 Å, all at 6.04 Å and half at 6.85 Å", "energy_meV_per_magnetic_atom": 29}, {"order": "spins opposed in all of the Mn–Mn pairs at 3.36 Å, all at 4.20 Å, all at 6.04 Å and half at 6.85 Å", "energy_meV_per_magnetic_atom": 60}]}, "ground_state": {"method": "r²SCAN", "program": "dft", "energy_above_hull_meV_per_atom": 23}, "notes_on_the_results": {"notes": ["By their coarse meshes of k-points, the list's energies can be several meV off.", "Spins are parallel out to 6.00 Å, and opposed in all of the Mn–Mn pairs at 6.86 Å and in none at 7.32 Å. The spins form alternating (001) layers, 6.4 Å apart.", "This is the lowest state found from ten collinear starts. The list's distances and energies, per Mn, are from rougher runs with fewer k-points, on the structure relaxed from parallel spins. With the two compared states relaxed and with the full k-points, this state lies 36 meV per Mn below parallel spins. The list leaves out further states, from +77 up."]}}